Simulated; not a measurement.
{"formula": "Ca2Sb2O7", "space_group": "Imma", "property": "point defect", "of": {"defect": "Pm on Ca's site", "site": ["Ca", "4c", 0.25, 0.25, 0.25]}, "method": {"name": "r²SCAN supercell at one k-point, searched from several starting structures in PBEsol, relaxed in VASP, given its energies by single points in our DFT code, corrected for its size, and set against HSE06's band edges, with the 4f electrons of Pm held in the core, as many as Pm³⁺ has", "program": "VASP 6.6.1 for the supercells' structures, with our DFT code for their energies, our DFT code for the band edges and the permittivity, and pydefect 0.10.1 for the correction", "known_error": "This sort of defect wasn't checked systematically, but donors' levels deeper than 0.1 eV were 0.4 eV from measured ones on average, and anion vacancies' 0.6 eV; any level at which the 4f shell of Pm gains or loses an electron is missing, and so is any charge that needs one; formation energies were 0.5 eV off for Schottky and Frenkel pairs, nearly all in halides, and a like calculation of neutral oxygen vacancies was 0.8 eV off. All those tests but the oxygen vacancies' had VASP's energies for the supercells, and not our DFT code's. The cells weren't relaxed again in our DFT code, which would usually change the energies only slightly."}, "notes": ["Charges from +1 to −1 were calculated, in a supercell of 88 atoms whose images lie 10.5 Å apart. There, at one mean-value k-point, away from Γ, VASP relaxed twelve defect structures with PBEsol, and then, with r²SCAN, the best at each charge that the defect held. A relaxation stops, often at its first step in the second functional, once it is predicted to gain under 4 meV more in the first or 8 meV in the second, and that gain is counted. One that runs out of steps may have up to 50 meV left. The size correction (after Kumagai and Oba) uses a static permittivity of 12 to 21 by axis. Of two sites it is on the one that is lowest at a charge of +1, by 0.11 eV in PBEsol. Its other charges were started only there, and on another site its levels may differ.", "The remaining notes are on the crystal's structure and ground state.", "The gap in r²SCAN is typically 20 to 30% too narrow, by our tests."], "caution": "Some of these results are doubtful; see the notes after them.", "structure": {"cell": {"a": 7.314, "b": 10.228, "c": 7.479}, "sites": [["Ca", "4a", 0, 0, 0], ["Ca", "4c", 0.25, 0.25, 0.25], ["Sb", "4b", 0, 0, 0.5], ["Sb", "4d", 0.25, 0.25, 0.75], ["O", "4e", 0, 0.25, 0.8472], ["O", "8h", 0, 0.0938, 0.2713], ["O", "16j", 0.2086, 0.1182, 0.5634]], "relaxed_in": "r²SCAN", "starting_structure": "a calculated one from the Materials Project"}, "values": {"host_band_gap_eV": 3.78, "stable_charges": [1, 0], "transition_levels": [{"charges": "+1/0", "above_valence_band_eV": 3.76, "below_conduction_band_eV": 0.02, "kind": "shallow donor"}], "formation_energy_with_fermi_level_at_valence_band_top_eV": {"+1": -3.0, "0": 0.76, "-1": 5.05}, "formation_energy_with_fermi_level_in_mid_gap_eV": -1.11, "growth_for_these_energies": {"favours_the_defect": "most", "chemical_potentials_from_elements_at_0_K_eV": {"Pm": -6.32, "Ca": -4.93}, "in_equilibrium_with": ["solid Pm₃SbO₇ (structure by analogy)", "solid PmSbO₄ (structure by analogy)", "solid Pm₃Sb₅O₁₂ (structure by analogy)"]}}, "ground_state": {"method": "r²SCAN", "program": "our DFT code", "energy_above_hull_meV_per_atom": 0, "magnetic_order": "none"}, "notes_on_the_results": {"notes": ["Aligned by the mean electrostatic potential, HSE06's valence-band top lies 0.84 eV below r²SCAN's, and its conduction-band bottom 0.29 eV above r²SCAN's, whose gap is 2.65 eV with the supercell's settings. These values leave out spin–orbit coupling, which hardly changes the ground state's gap. Unless it is said below, a deep level stays put while those edges move, so its depth changes by that edge's shift.", "The formation energies and levels are from single points in our DFT code with r²SCAN, at the same k-point, on the structures that VASP relaxed: the perfect cell's and the defect's at charges of +1 and −1. The elements' energies are our DFT code's too, as the chemical potentials are. The structures, the spins, the orbitals that decide which states count and the band masses are VASP's. So are r²SCAN's own gap and band edges above. Our DFT code holds the 4f electrons of Pm in the core too, with an f projector that was set by agreement with VASP.", "The level (+1/0) is shallow: no deeper state of its electron was found by a search that began in PBEsol, and a hydrogen-like model with a calculated band mass of 0.35 free-electron masses binds it by roughly 0.018 eV. No negative state was found to be stable in the gap (though the crossing (+1/−1) lies only 0.24 eV inside the conduction band).", "At a charge of +1, it has 8 O at 2.40 to 2.65 Å, where Ca had 8 O at 2.43 to 2.72 Å.", "At a charge of −1 it or the atoms near it can rearrange, but the best such structure that was found misses being stable by 0.51 eV where it comes nearest: it has 8 O at 2.12 to 2.76 Å, where Ca had 8 O at 2.43 to 2.72 Å.", "The 4f electrons of Pm are held in the core, so any band edge, level or trapping that they would bring is left out. At a charge of −1 the extra electrons spread widely from each of the search's usual starting structures that settled in PBEsol, whose conduction band lies too low. So four distorted starting structures were relaxed again at a k-point where that band lies 0.92 eV higher. The lowest structure that kept those electrons localised was relaxed in r²SCAN at the usual k-point, and kept them there too.", "O₂ is taken as no richer than at 1000 K and 1 bar, and all else is at 0 K. With the Fermi level less than 3.00 eV above the valence-band top its energy is below zero, so it would form until it had pushed the Fermi level back.", "Only the nearest neighbours are listed, so longer bonds may be left out. HSE06 often makes so wide a gap too narrow, by a few tenths of an eV or, in the widest, by over 2 eV, so levels may lie further from one edge or both than is given, and one just inside the true gap may be missed. The edges' error also passes into the formation energies of charged states, and of those with a shallow or localised carrier.", "The remaining notes are on the crystal's structure and ground state.", "Only estimates put some other structures of this formula higher, so one may still be lower. They rest partly on a stored DFT result in our DFT code's r²SCAN+rVV10, shifted by a fit to the scale of our DFT code's r²SCAN, and partly on structures that a learned potential relaxed, and DFT didn't."]}, "run_times": {"this_property": ["Our DFT code, r²SCAN single point, 2 runs: 6 s (22 atoms, 45 k-points) and 26 s (88 atoms, 1 k-point) on 4 vCPUs (Intel Xeon).", "Our DFT code, r²SCAN single point, 2 runs (88 atoms, 1 k-point, charged cell): 13 to 14 s each on 16 vCPUs (Intel Xeon).", "Our DFT code, HSE06 single point with band energies (22 atoms, 45 k-points, bands at 2 k-points): 1.9 min on 16 vCPUs (AMD EPYC).", "Our DFT code, r²SCAN single point with band energies (22 atoms, 4×4×4 k-mesh, bands at 4 k-points): 14 s on 4 vCPUs (Intel Xeon 6975P-C).", "Our DFT code, r²SCAN DFPT Γ-point phonons, permittivity and Born charges with their ground state (22 atoms, 45 k-points, further k-points of its own for the field's response): 55 s on 16 vCPUs (AMD EPYC).", "pydefect, finite-size charge corrections, 16 runs: 2 to 4 s each on 4 vCPUs (AMD EPYC), summing to 43 s.", "Its runs, timed or not, include those on the perfect crystal, and any on an element, but not those behind its hull of competing phases."]}}